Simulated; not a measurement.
{"formula": "NaYbS2", "space_group": "R-3m", "property": "the band gap in LAK, TASK, mTASK or HLE17, semilocal stand-ins for a hybrid", "method": {"name": "a meta-GGA made for gaps, starting from the crystal as relaxed in r²SCAN", "program": "VASP 6.6.1", "settings": {"functional": "mTASK"}, "in_general": "Each meta-GGA is self-consistent on the ground state's structure and magnetic order, without spin–orbit coupling. Against measured gaps, our mean signed errors for s–p semiconductors and for insulators over 4.5 eV were: TASK +0.1 and −0.5 eV, mTASK +0.4 and +0.5, LAK −0.2 and −2.4, HLE17 −0.3 and −1.7, and r²SCAN −0.6 and −2.5. All were low for oxides with empty d shells, and TASK averaged −0.7 in oxides and fluorides. VASP gives the levels, and our own scripts find the band edges. Any check in GPAW calls Libxc through a wrapper of our own for LAK and HLE17, and makes some of its PAW files afresh.", "caveats": ["The ground state's runs didn't search the filling of the open d or f shell, so a state of lower energy, perhaps with a gap, may have been missed."]}, "structure": {"cell": {"a": 3.95, "c": 19.53}, "sites": [["Na", "3a", 0, 0, 0], ["Yb", "3b", 0, 0, 0.5], ["S", "6c", 0, 0, 0.2415]], "relaxed_in": "r²SCAN", "starting_structure": "a measured one from the Crystallography Open Database"}, "values": {"band_gap_in_mTASK_in_eV": null, "excess_of_the_least_direct_gap_over_the_band_gap_in_mTASK_in_eV": null}, "notes_on_the_results": {"notes": ["Band gap in mTASK, by VASP, on the structure and in the magnetic order that r²SCAN gave: not settled, since the electrons did not reach self-consistency. VASP's last run ended with a residual of 0.606 in the density, where under 0.02 is needed."]}, "run_times": {"this_calculation": ["VASP, mTASK ground state and band-edge search, including its r²SCAN start, with its SCF unconverged (16 atoms, 60 k-points, spin-polarised): 3.4 h on 16 vCPUs (Intel Xeon)."]}}